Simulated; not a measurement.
{"material": "amorphous HfAl₂O₅", "defect": "As in place of Hf", "method": "These results are calculated by density functional theory, in the hybrid HSE06 unless a key names another functional. The film is modelled by 6 periodic cells, with no surface, which were chosen from 8 for a low energy and a wide gap. First the learned potential PET-MAD-S 1.6 quenched them from the melt at about 70 K/ps, with springs to keep hot anions from pairing. r²SCAN then aged each by keeping whichever of over 100 local disturbances lowered it, and r²SCAN+rVV10 relaxed it to zero stress. Plain r²SCAN then relaxed its atoms once more. Each site is a random Hf atom of a cell. The film only relaxes about the defect, and isn't melted or annealed with it, so an impurity that was there during growth may be bonded otherwise. Our plane-wave PAW DFT code relaxed each charge at fixed volume and spin, first in r²SCAN (500 eV) from distorted starts and from the neighbouring charges' structures, and then in HSE06 (450 eV) from the best of those, at the k-point (¼, ¼, ¼), with Γ too for the band edges. Spin–orbit coupling and zero-point motion are left out. Charged cells have Kumagai and Oba's correction, and vertical levels that of Gake et al., both in our own code, with the film's dielectric constants from perturbation theory in r²SCAN, at Γ in one to three of its cells.", "known_error": "In our tests, mostly on vacancies, H and main-group guests in oxides and nitrides, a site's thermodynamic level in HSE06 moved by 0.05 eV in VASP at the same structures (root mean square), by 0.2 in a cell four times as large, and by 0.2 with 60% more starts, which moved a mean of six sites by 0.1. Most hardly moved, and a few by 1 eV or more. Those starts moved HSE06's vertical levels by 0.4 eV, and formation energies in both HSE06 and r²SCAN by 0.2, apart from two sites in Si₃N₄. Where we compared them, HSE06's gaps of such cells lay from about 1.5 eV under measured ones (SiO₂ and AlN) to about 1 over (Nb₂O₅), so whether a level near an edge is in a real film's gap isn't settled.", "check_against_measurements": "In HSE06, eleven vertical levels in amorphous oxides were 0.9 eV from measured absorption, photoemission and detrapping energies (root mean square), which misses our bar of 0.6, though an absorption also has the attraction that these leave out. The error in a change was 1.2 eV, against 2.1 for predicting none. HSE06's thermodynamic levels in two silicate glasses failed against redox potentials in melts: under 80% of pairs were in order, and changes were worse than predicting none. A melt compensates each charge and these cells don't, and the errors follow the defect's charge, by about 1 eV for each unit.", "definitions": "A level is the Fermi level at which two relaxed charges are equal in energy, whatever barrier lies between them. A vertical level keeps the atoms of its first charge, and has no attraction between electron and hole. Each method's edges are its own highest filled and lowest empty levels of the same cell with nothing added. They can be tail states, and they and the film's own traps can lie on the miscoordinated atoms that a fast quench leaves. U is the level at which a charge gains an electron less that at which it loses one. It is given only at sites where every carrier is on or beside the defect, and the spin on the As changes in both steps with no bond between anions made or broken, so its mean needn't be the difference of the mean levels. A carrier counts as spread if under about half of it lies in a sphere of 15 atoms' volume. So small a cell can't hold a shallow, hydrogen-like state. A state with no unpaired electron is spin-restricted. Each method has its own state of each charge, which is the lowest that it found, except that one with a spread carrier has to be 0.7 eV lower to count, and one with a carrier trapped elsewhere 0.5 eV. Charges that weren't tried can be lower, as the film itself can trap further carriers. A bond is any contact within 0.45 Å of the covalent radii's sum that no third atom bridges at over 80°. Formation energies have the Fermi level at the method's own valence edge, and exchange atoms with black As and hcp Hf. They leave out what the glass itself gained, where undoing the defect shows a gain. If the As held all the change, its formal valence would be the charge plus 4. An atom's spin or share is that in its Voronoi cell.", "charges_tried": ["+1", "0", "−1"], "site": "2 of 6", "place_angstrom": [0.43, 5.35, 0.76], "bonds_of_the_Hf_that_was_there_in_r2scan": "O at 1.93, O at 2.09, O at 2.12, O at 2.16, O at 2.17, O at 2.26 Å", "the_host_cells_atoms_by_number_of_bonds_in_r2scan": {"Al": {"4": 13, "5": 8, "6": 7}, "Hf": {"6": 6, "7": 7, "8": 1}, "O": {"2": 2, "3": 49, "4": 19}}, "structure_before_relaxing_made_from_the_r2scan_host": {"lattice_angstrom": [[10.732, -0.236, -0.228], [-0.23, 10.615, 0.02], [-0.227, 0.023, 10.949]], "positions_angstrom": {"Al1": [4.7, 9.43, 9.65], "Al2": [2.92, 1.14, 8.83], "Al3": [5.49, 3.4, 0.52], "Al4": [5.31, 6.59, 3.25], "Al5": [2.24, 4.52, 8.93], "Al6": [5.73, 9.26, 7.14], "Al7": [6.22, 8.2, 0.74], "Al8": [2.58, 7.55, 4.81], "Al9": [5.25, 9.54, 4.17], "Al10": [9.05, 7.23, 0.06], "Al11": [7.95, 2.32, 3.15], "Al12": [4.5, 2.11, 3.25], "Al13": [7.86, 7.38, 3.32], "Al14": [5.04, 6.18, 6.59], "Al15": [5.91, 1.43, 9.15], "Al16": [9.43, 2.27, 7.7], "Al17": [-0.6, 1.37, 5.15], "Al18": [4.65, 0.27, 1.13], "Al19": [2.67, 4.89, 3.55], "Al20": [5.08, 3.78, 8.22], "Al21": [10.55, 3.86, 3.59], "Al22": [0.62, 2.43, 10.45], "Al23": [8.09, 4.91, 1.52], "Al24": [1.06, 1.83, 2.57], "Al25": [8.66, 4.99, 9.36], "Al26": [5.43, 4.01, 4.84], "Al27": [6.66, 6.83, 8.88], "Al28": [0.74, 5.28, 6.14], "Hf29": [8.53, -0.19, 9.1], "Hf30": [0.55, 10.45, 7.16], "Hf31": [2.9, 3.01, 6.3], "Hf32": [6.69, 1.67, 5.87], "Hf33": [3.79, 6.57, 0.07], "Hf34": [2.6, 7.97, 8.03], "Hf35": [10.46, 7.96, 4.89], "Hf36": [9.47, 9.7, 1.72], "Hf37": [1.23, 9.52, 10.48], "Hf38": [2.37, 10.08, 3.18], "Hf39": [8.85, 2.06, 0.38], "Hf40": [9.8, 7.6, 8.19], "Hf41": [8.47, 5.2, 6.17], "O42": [7.37, 1.32, 10.04], "O43": [5.61, 3.12, 9.79], "O44": [8.56, 1.0, 2.12], "O45": [9.34, 3.96, -0.15], "O46": [6.26, 10.12, 8.63], "O47": [1.96, 6.53, 0.77], "O48": [9.52, 6.05, 1.44], "O49": [4.96, 7.33, 1.59], "O50": [9.13, 8.64, 3.42], "O51": [10.24, 9.81, 8.72], "O52": [1.07, 6.51, 4.94], "O53": [5.51, 7.72, 10.0], "O54": [2.69, 1.59, 3.19], "O55": [4.2, 3.96, 3.42], "O56": [10.38, 6.22, 6.79], "O57": [1.9, 4.11, 4.96], "O58": [4.45, 4.78, 0.48], "O59": [4.18, 9.16, 7.9], "O60": [0.35, -0.11, 5.1], "O61": [10.02, 4.21, 5.24], "O62": [8.95, 3.92, 7.9], "O63": [4.89, 0.15, 2.99], "O64": [1.16, 4.1, 10.24], "O65": [5.64, 5.45, 8.22], "O66": [8.44, 1.53, 4.71], "O67": [5.61, 9.82, 0.44], "O68": [3.46, 6.46, 3.61], "O69": [-0.24, 8.7, 0.62], "O70": [7.01, 5.95, 2.56], "O71": [1.09, 4.65, 2.64], "O72": [3.33, 3.12, 8.55], "O73": [2.4, 1.25, 7.08], "O74": [1.44, 8.68, 6.45], "O75": [8.18, 8.29, 9.41], "O76": [8.15, 6.2, 7.97], "O77": [7.16, 3.35, 1.19], "O78": [6.3, 2.51, 3.73], "O79": [7.91, 8.2, 1.21], "O80": [7.03, 3.76, 5.82], "O81": [9.57, 8.8, 6.56], "O82": [0.73, 0.12, 2.37], "O83": [0.29, 2.5, 1.15], "O84": [4.73, 2.02, 1.36], "O85": [9.45, 0.06, -0.01], "O86": [5.92, 10.25, 5.67], "O87": [3.42, 6.95, 6.39], "O88": [2.99, 6.09, 9.05], "O89": [5.65, 2.14, 7.56], "O90": [9.93, 6.18, 9.88], "O91": [-0.16, 1.77, 6.82], "O92": [1.49, 4.33, 7.38], "O93": [4.53, 2.18, 5.2], "O94": [6.24, 8.18, 3.67], "O95": [9.89, 1.83, 9.33], "O96": [4.4, 0.63, 9.7], "O97": [8.98, 3.76, 2.75], "O98": [2.82, 10.04, 1.22], "O99": [1.99, 10.06, 8.61], "O100": [8.11, 1.12, 7.39], "O101": [6.15, 7.59, 7.14], "O102": [7.46, 5.95, 10.43], "O103": [1.76, 1.18, 10.21], "O104": [3.13, 8.56, 10.18], "O105": [1.31, 8.53, 3.74], "O106": [0.9, 7.92, 9.18], "O107": [0.13, 2.37, 3.92], "O108": [3.63, 9.02, 4.52], "O109": [5.69, 5.81, 4.9], "O110": [8.69, 6.62, 4.74], "O111": [4.43, 4.34, 6.48], "As112": [0.43, 5.35, 0.76]}}, "gap_in_hse06_ev": 5.89, "gap_in_r2scan_ev": 4.81, "levels": [{"charges": "+1/0", "above_valence_edge_in_hse06_ev": 2.39, "below_conduction_edge_in_hse06_ev": 3.5, "above_valence_edge_in_r2scan_ev": 1.47}, {"charges": "0/−1", "above_valence_edge_in_hse06_ev": 2.13, "below_conduction_edge_in_hse06_ev": 3.76, "above_valence_edge_in_r2scan_ev": 1.38}, {"charges": "+1/−1", "above_valence_edge_in_hse06_ev": 2.26, "below_conduction_edge_in_hse06_ev": 3.63, "above_valence_edge_in_r2scan_ev": 1.43}], "vertical_levels": [{"from_charge": "+1", "to_charge": "0", "above_valence_edge_in_hse06_ev": 4.48, "below_conduction_edge_in_hse06_ev": 1.41}, {"from_charge": "0", "to_charge": "+1", "above_valence_edge_in_hse06_ev": 0.65, "below_conduction_edge_in_hse06_ev": 5.23}, {"from_charge": "0", "to_charge": "−1", "above_valence_edge_in_hse06_ev": 3.62, "below_conduction_edge_in_hse06_ev": 2.26}, {"from_charge": "−1", "to_charge": "0", "above_valence_edge_in_hse06_ev": 0.32, "below_conduction_edge_in_hse06_ev": 5.57}], "u_by_charge_in_hse06_ev": {"0": -0.26}, "states_in_hse06": [{"charge": "+1", "unpaired_electrons": 0, "lowest_of_the_charges_tried_at_fermi_levels": "below 2.26 eV", "formation_energy_in_r2scan_ev": 7.4, "correction_included_in_hse06_ev": -0.05, "bonds_of_the_added_As": "O at 1.72, O at 1.80, O at 1.89, O at 1.90, O at 1.99, O at 2.15 Å", "unpaired_electrons_tried_in_either_method": [0], "starts": {"HSE06": 1, "r²SCAN": 7}, "largest_force_ev_per_angstrom": 0.029, "relaxed_positions_of_atoms_that_moved_over_0.15_angstrom": {"Al13": [7.8, 7.36, 3.51], "Al19": [2.63, 4.87, 3.39], "O45": [9.66, 4.01, 0.01], "O47": [1.77, 6.37, 0.76], "O48": [9.77, 6.05, 1.42], "O57": [1.8, 4.13, 4.81], "O71": [0.99, 4.62, 2.41], "O77": [7.24, 3.42, 1.06], "O83": [0.28, 2.29, 1.16], "O90": [10.08, 6.11, 9.96], "O102": [7.61, 5.86, 10.58], "O110": [8.64, 6.65, 4.9]}}, {"charge": "0", "unpaired_electrons": 1, "carriers": "on or beside the defect", "formation_energy_in_r2scan_ev": 8.87, "bonds_of_the_added_As": "O at 1.72, O at 1.83, O at 1.96, O at 2.14 Å", "atoms_with_most_spin": [{"atom": "As112", "spin": 0.36}, {"atom": "O71", "spin": 0.13, "from_the_added_atom_angstrom": 2.1, "bonds": "Al at 1.81, Al at 1.83, As at 2.14 Å"}, {"atom": "O64", "spin": 0.11, "from_the_added_atom_angstrom": 2.4, "bonds": "Al at 1.72, Al at 1.73 Å"}, {"atom": "O48", "spin": 0.11, "from_the_added_atom_angstrom": 1.8, "bonds": "As at 1.83, Al at 1.94, Al at 1.97 Å"}], "unpaired_electrons_tried_in_either_method": [1], "starts": {"HSE06": 1, "r²SCAN": 12}, "largest_force_ev_per_angstrom": 0.018, "relaxed_positions_of_atoms_that_moved_over_0.15_angstrom": {"O45": [9.16, 3.97, -0.08], "O47": [1.8, 6.57, 0.81], "O48": [9.69, 6.08, 1.41], "As112": [0.4, 5.58, 0.78]}}, {"charge": "−1", "unpaired_electrons": 0, "carriers": "on or beside the defect", "lowest_of_the_charges_tried_at_fermi_levels": "above 2.26 eV", "formation_energy_in_r2scan_ev": 10.25, "correction_included_in_hse06_ev": 0.29, "bonds_of_the_added_As": "O at 1.70, O at 2.00, O at 2.09 Å", "unpaired_electrons_tried_in_either_method": [0, 2], "starts": {"HSE06": 1, "r²SCAN": 17}, "largest_force_ev_per_angstrom": 0.02, "relaxed_positions_of_atoms_that_moved_over_0.15_angstrom": {"Al13": [8.11, 7.15, 3.0], "O45": [9.0, 4.0, -0.09], "O47": [2.08, 6.41, 0.86], "O48": [9.21, 6.23, 1.67], "O64": [1.31, 4.1, 10.35], "O70": [6.91, 5.82, 2.53], "O75": [8.09, 8.34, 9.29], "O77": [7.11, 3.2, 1.34], "O110": [8.75, 6.54, 4.63], "As112": [0.74, 5.36, 0.85]}}]}